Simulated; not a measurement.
{"formula": "LiTl4I5", "space_group": "R-3m", "property": "effective masses", "method": {"name": "r²SCAN+rVV10 without spin–orbit coupling or phonons, as the bare bands' conductivity masses, averaged over each edge's carriers at 300 K", "program": "The DFT code and BoltzTraP2 26.3.1", "known_error": "Without spin–orbit coupling, masses in compounds of Tl, Pb, Bi, Po or At can be far off, and in our tests on two lead chalcogenides were about four times the measured ones or more."}, "notes": ["A carrier's mass is the harmonic mean over directions.", "The distance to the next band is the least at one k-point, among the states within 0.1 eV of the edge.", "Spin–orbit coupling on its heavy atoms can change the masses markedly.", "Coordinates of k are in the reciprocal axes of the conventional cell.", "The remaining notes are on the crystal's structure and ground state.", "Without spin–orbit coupling, the gap in r²SCAN+rVV10 of a halide of Tl or Pb is typically about 10% too narrow.", "With spin–orbit coupling a gap in r²SCAN+rVV10 is usually too narrow, so it needn't be nearer the real one than the gap without."], "structure": {"cell": {"a": 4.669, "c": 61.528}, "sites": [["Li", "3a", 0, 0, 0], ["Tl", "6c", 0, 0, 0.2018], ["Tl", "6c", 0, 0, 0.3947], ["I", "3b", 0, 0, 0.5], ["I", "6c", 0, 0, 0.0965], ["I", "6c", 0, 0, 0.3077]], "relaxed_in": "r²SCAN+rVV10", "starting_structure": "a calculated one from the Alexandria database"}, "values": {"electron_mass_mₑ": 0.4, "electron_masses_by_direction_mₑ": {"in the ab plane": 0.44, "along c": 0.35}, "electron_density_of_states_mass_mₑ": 0.85, "effective_density_of_conduction_states_at_300_K_per_cm3": 1.9e+19, "conduction_bottom_at": "zone-boundary point k = (0.5, 0, 0.5)", "distance_to_the_next_conduction_band_eV": 0.64, "hole_mass_mₑ": 0.39, "hole_masses_by_direction_mₑ": {"in the ab plane": 0.39, "along c": 0.38}, "hole_density_of_states_mass_mₑ": 0.37, "effective_density_of_valence_states_at_300_K_per_cm3": 5.7e+18, "valence_top_at": "Γ", "distance_to_the_next_valence_band_eV": 0.42}, "ground_state": {"method": "r²SCAN+rVV10", "program": "dft", "energy_above_hull_meV_per_atom": 34, "magnetic_order": "none"}, "run_times": {"this_property": ["r²SCAN+rVV10 single point with band energies (10 atoms, 25 k-points, bands at 21 k-points): 20 s on 4 vCPUs (Intel Xeon).", "r²SCAN+rVV10 single point with band energies, 5 runs (10 atoms, 25 k-points): from 8 s (bands at 69 k-points) to 25 s (bands at 320 k-points) on 16 vCPUs, summing to 87 s.", "BoltzTraP2, band interpolation and Boltzmann transport (10 atoms, 3 bands, 350 irreducible k-points): 9 s on 4 vCPUs (Intel Xeon).", "Together these used 25 vCPU-minutes."]}}